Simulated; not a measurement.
{"material": "amorphous Ge₃₃S₃₁Te₂₉Se₇", "family": "infrared chalcogenide glasses", "design": {"base": "Ge", "second": "S", "second_percent": 31, "third": "Se", "third_percent": 7, "fourth": "Te", "fourth_percent": 29}, "nominal_atomic_percent": {"Ge": 33.0, "S": 31.0, "Se": 7.0, "Te": 29.0}, "method": "One cell of this glass, which learned potentials quenched from the melt and DFT then relaxed. One cell's values scatter about the glass's. The melts were cooled under a load, which was chosen to bring six trial glasses near their measured densities. So fast a quench leaves more disorder than a real glass has, and the composition may really crystallise or unmix. VASP then calculated the cells in r²SCAN+rVV10 at one k-point, without spin. A cell counts as relaxed if no force is over 0.15 eV/Å. A learned potential proposes how the ions follow a strain or a field, and directions in which it slides are pinned. That can leave one cell's modulus a fifth too high. The moduli are Voigt's averages, an upper bound. Neighbours are counted within 0.4 Å of the sum of their covalent radii but not across four-membered rings, and their means are over the atoms. The mean bond length averages each kind of bond's median. The formation energy is from the elements' crystals and molecules, whose runs had their own cutoff and k-meshes, with no correction. The electrons' responses are plain r²SCAN's. The spectrum is of independent electrons on a finer mesh, with the empty bands raised by HSE06's shift. Tauc's line is fitted where α is 100,000 to 400,000 per cm. The index is at 1550 nm, from that spectrum alone. The index leaves out the defects' absorption, below the Tauc gap or under 0.25 eV in r²SCAN. A nearly gapless cell's index can be a fifth from the others'.", "check_against_measurements": {"summary": "Against measurements on chalcogenide films and glasses, this method's mean error, and its root-mean-square error in a change, were: density 3% low and 4% (32 cases, and 1 with no value); Young's modulus 14% low and 20% (32 cases); index 7% high and 11% (18 cases); dielectric constant κ 4% high and 24% (8 cases, and 2 with no value); Tauc gap 22% low and 29% (27 cases). Over amorphous materials of all sorts, they were 1% high and 2% for 50 bond lengths, and 1% high and 13% for 53 coordination numbers. Between like materials the Tauc gap did no better than predicting no change. There were too few cases to judge dielectric constant κ. No formation energy or thermal conductivity was compared.", "properties": {"density": {"bar": "met", "least_change_taken_as_resolved": "10%"}, "Young's modulus": {"bar": "missed, with an error in a change of 20%, against a bar of 13% and 44% for predicting no change", "least_change_taken_as_resolved": "22%"}, "refractive index": {"bar": "missed, with an error in a change of 11%, against a bar of 3.5% and 22% for predicting no change", "least_change_taken_as_resolved": "13%"}, "mean bond length": {"bar": "missed, with an error in a change of 2.7% among films, against a bar of 2% and 22% for predicting no change", "least_change_taken_as_resolved": "4%"}, "mean coordination number": {"bar": "missed, with an error in a change of 13% (15% among films), against a bar of 10% and 69% for predicting no change", "least_change_taken_as_resolved": "17%"}}, "failed": {"Tauc gap, between like materials": "an error in a change of 29%, against a bar of 9% and 24% for predicting no change"}}, "atoms_in_the_cell": {"Ge": 33, "S": 31, "Se": 7, "Te": 29}, "density_g_per_cm3": 4.218, "youngs_modulus_gpa": 21.427, "mean_coordination": 2.66, "mean_bond_length_angstrom": 2.429, "formation_energy_ev_per_atom": -0.121, "static_dielectric_constant": 15.43, "refractive_index": 3.094, "tauc_gap_ev": 0.855, "bulk_modulus_gpa": 15.934, "shear_modulus_gpa": 8.397, "electronic_dielectric_constant": 8.857, "hse06_gap_between_levels_at_gamma_ev": 1.078, "failures": [], "structure_from_the_learned_potential": {"cubic_cell_side_angstrom": 14.357, "positions_angstrom": {"Ge": [[8.974, 4.571, 2.707], [1.05, 10.197, 8.466], [8.309, 6.885, 8.325], [8.232, 1.694, 0.723], [9.529, 2.217, 9.252], [1.169, 3.892, 11.499], [1.332, 0.347, 4.708], [12.981, 1.44, 11.706], [14.143, 3.351, 0.156], [8.018, 5.062, 5.981], [9.026, 5.729, 10.443], [8.254, 13.176, 12.918], [5.119, 3.818, 12.44], [4.949, 0.078, 12.104], [7.157, 6.649, 0.567], [0.085, 12.496, 11.355], [6.002, 9.185, 3.192], [3.594, 1.345, 6.59], [5.023, 5.413, 0.72], [1.639, 4.085, 7.09], [3.453, 11.725, 10.656], [10.689, 2.025, 5.326], [2.664, 12.136, 14.104], [12.306, 5.357, 2.273], [0.841, 3.765, 3.669], [7.541, 12.503, 1.762], [10.375, 13.165, 7.238], [2.361, 12.576, 5.854], [12.045, 8.85, 1.717], [6.94, 1.231, 6.562], [14.218, 6.693, 8.502], [8.402, 12.9, 8.657], [3.097, 7.696, 2.164]], "S": [[5.394, 3.243, 0.261], [3.368, 1.27, 4.366], [2.437, 4.552, 5.073], [1.345, 6.099, 10.153], [8.699, 2.95, 6.547], [14.192, 1.304, 13.593], [14.094, 2.052, 4.586], [12.637, 13.705, 10.938], [9.638, 6.497, 6.545], [6.903, 0.221, 1.945], [14.015, 2.638, 10.177], [0.733, 8.319, 7.243], [7.153, 11.622, 14.1], [7.08, 0.675, 12.533], [13.904, 4.868, 7.274], [6.52, 5.813, 7.452], [0.53, 12.021, 7.29], [3.793, 14.081, 13.963], [10.652, 5.592, 3.736], [3.988, 5.697, 2.628], [11.932, 6.88, 0.669], [14.01, 4.918, 12.981], [12.265, 3.34, 1.357], [14.058, 5.711, 3.572], [1.665, 1.926, 7.594], [7.574, 0.618, 8.882], [4.68, 9.074, 1.365], [3.867, 13.633, 7.313], [5.379, 12.839, 10.602], [7.154, 5.088, 3.937], [8.733, 5.042, 0.528]], "Se": [[3.405, 10.14, 8.894], [9.503, 2.325, 2.834], [5.219, 2.861, 7.299], [1.746, 3.256, 1.518], [4.066, 2.083, 11.158], [3.442, 10.435, 12.645], [1.952, 13.53, 10.383]], "Te": [[10.477, 2.163, 11.97], [1.238, 7.627, 0.407], [10.906, 10.402, 14.28], [13.957, 10.066, 10.587], [4.97, 8.129, 5.334], [8.212, 8.368, 2.199], [0.071, 12.077, 13.862], [12.977, 10.876, 5.149], [6.793, 11.111, 7.636], [11.374, 10.779, 7.368], [7.194, 3.929, 10.778], [9.474, 7.725, 12.057], [10.905, 9.29, 4.025], [9.321, 11.944, 10.926], [11.367, 4.689, 10.163], [10.282, 12.19, 1.994], [11.963, 7.428, 9.424], [3.651, 6.054, 12.946], [2.384, 8.627, 4.44], [9.547, 13.925, 4.919], [2.827, 11.955, 2.349], [0.649, 13.653, 2.444], [10.294, 14.255, 14.265], [6.775, 7.72, 12.603], [11.634, 0.963, 7.986], [6.467, 11.603, 3.909], [3.232, 5.347, 8.778], [8.076, 9.278, 9.353], [0.131, 9.619, 2.121]]}}, "structure_relaxed_by_dft": {"cubic_cell_side_angstrom": 14.437, "positions_angstrom": {"Ge": [[9.054, 4.564, 2.752], [0.955, 10.277, 8.559], [8.444, 6.863, 8.406], [8.236, 1.701, 0.719], [9.563, 2.233, 9.256], [1.227, 3.958, 11.568], [1.286, 0.305, 4.764], [13.098, 1.492, 11.792], [14.229, 3.38, 0.178], [8.092, 5.042, 6.033], [9.154, 5.784, 10.561], [8.278, 13.252, 12.94], [5.187, 3.843, 12.475], [4.977, 0.109, 12.13], [7.237, 6.664, 0.565], [0.043, 12.619, 11.445], [6.044, 9.204, 3.167], [3.594, 1.345, 6.589], [5.088, 5.458, 0.703], [1.625, 4.097, 7.103], [3.404, 11.843, 10.715], [10.735, 1.994, 5.378], [2.666, 12.284, 14.162], [12.382, 5.385, 2.321], [0.797, 3.734, 3.718], [7.592, 12.548, 1.736], [10.401, 13.201, 7.271], [2.334, 12.66, 5.971], [12.154, 8.945, 1.789], [6.951, 1.18, 6.486], [14.258, 6.76, 8.538], [8.396, 12.944, 8.664], [3.125, 7.687, 2.216]], "S": [[5.423, 3.272, 0.227], [3.319, 1.23, 4.364], [2.435, 4.53, 5.075], [1.356, 6.144, 10.156], [8.718, 2.915, 6.572], [14.235, 1.317, 13.723], [14.118, 2.058, 4.679], [12.678, 13.852, 11.042], [9.766, 6.407, 6.628], [6.935, 0.174, 1.965], [14.201, 2.621, 10.255], [0.721, 8.402, 7.298], [7.226, 11.672, 14.141], [7.122, 0.69, 12.538], [13.98, 4.9, 7.326], [6.622, 5.819, 7.519], [0.457, 12.142, 7.389], [3.886, 14.189, 14.031], [10.731, 5.592, 3.803], [4.024, 5.669, 2.615], [11.943, 6.954, 0.77], [14.127, 4.949, 13.074], [12.322, 3.393, 1.347], [14.151, 5.713, 3.611], [1.68, 1.94, 7.64], [7.537, 0.558, 8.835], [4.721, 9.027, 1.338], [3.887, 13.728, 7.375], [5.351, 12.937, 10.633], [7.226, 5.075, 3.98], [8.807, 5.03, 0.57]], "Se": [[3.328, 10.272, 8.932], [9.546, 2.294, 2.825], [5.259, 2.854, 7.23], [1.719, 3.191, 1.581], [4.132, 2.132, 11.152], [3.386, 10.546, 12.703], [1.913, 13.668, 10.477]], "Te": [[10.61, 2.312, 11.972], [1.208, 7.649, 0.505], [11.046, 10.487, 14.38], [13.967, 10.188, 10.712], [5.05, 8.084, 5.302], [8.272, 8.326, 2.258], [0.063, 12.189, 13.957], [13.105, 11.103, 5.293], [6.835, 11.085, 7.641], [11.418, 10.82, 7.448], [7.325, 3.928, 10.902], [9.616, 7.786, 12.184], [10.916, 9.751, 3.983], [9.416, 12.076, 10.948], [11.463, 4.624, 10.262], [10.393, 12.281, 2.008], [12.012, 7.502, 9.431], [3.782, 6.064, 12.939], [2.444, 8.642, 4.499], [9.583, 13.966, 4.934], [2.817, 12.073, 2.333], [0.531, 13.629, 2.523], [10.283, 14.333, 14.321], [6.902, 7.756, 12.65], [11.678, 0.93, 7.995], [6.415, 11.658, 3.824], [3.203, 5.455, 8.721], [8.181, 9.314, 9.352], [0.188, 9.649, 2.202]]}}, "run_times": ["melt and quench on a learned NEP in LAMMPS, and an anneal on PET-MAD-S 1.6, 6 runs (100 atoms): 1,180 to 1,646 s each on 4 vCPUs (AMD EPYC, Intel Xeon).", "r²SCAN+rVV10 relaxation in VASP, 6 runs (100 atoms): 766 to 3,924 s each on 16 vCPUs (AMD EPYC, Intel Xeon).", "r²SCAN response to a field in VASP, 4 runs (100 atoms): 1,751 to 3,353 s each on 16 vCPUs (AMD EPYC, Intel Xeon).", "r²SCAN+rVV10 force constants in VASP, 3 runs (100 atoms): 588 to 945 s each on 16 vCPUs (AMD EPYC, Intel Xeon).", "r²SCAN+rVV10 elastic constants in VASP, 6 runs (100 atoms): 1,063 to 2,094 s each on 16 vCPUs (AMD EPYC, Intel Xeon).", "HSE06 levels in VASP, 4 runs (100 atoms): 194 to 252 s each on 16 vCPUs (AMD EPYC).", "r²SCAN optical spectrum in VASP, 4 runs (100 atoms): 437 to 1,415 s each on 16 vCPUs (AMD EPYC, Intel Xeon)."]}